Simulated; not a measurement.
{"formula": "Ag2HgSiSe2S2", "space_group": "C2", "property": "surface energy and band edges", "of": {"face": "(0 0 1)", "terminations": ["half a plane of Hg, with Se at 0.90 Å beneath it as cut", "half a plane of Hg, with Se at 0.90 Å beneath it as cut"]}, "method": {"name": "r²SCAN on a slab, with HSE06 for the band edges that are marked so", "program": "dft", "known_error": "In our tests on ten faces, ionisation energies were on average 0.4 eV off in HSE06 and 0.8 in r²SCAN, and up to 1.1 and 1.7 too low (MgO), and seven faces' affinities 0.3 and 0.4 eV off on average, and up to 0.9 and 1.2; the surface energy is untested."}, "notes": ["The cut leaves half of one plane on each side, and a face that ends in a whole plane can have very different values.", "The cut breaks 5.4 Ag–Se (2.67 Å), 2.7 Hg–S (2.68 Å) and 2.7 Hg–Se (2.65 Å) bonds per nm², for the two new faces together.", "The slab's two sides end in the same planes, but their atoms may lie differently, so its energy and stress are their means, and any pair of numbers has one for each.", "The slab is bare and stoichiometric. A learned potential (PET-OMat) chose its cut and starting positions, from which r²SCAN relaxed it, with its middle held. A reconstruction may have been missed.", "The values leave out spin–orbit coupling.", "The remaining notes are on the crystal's structure and ground state.", "r²SCAN puts Cu's and Ag's filled d levels too high, so such a compound's gap is typically 0.6 to 1.1 eV too narrow, and can close."], "caution": "Some of these results are doubtful; see the notes after them.", "structure": {"cell": {"a": 13.01, "b": 5.686, "c": 5.719, "beta": 115.34}, "sites": [["Ag", "4c", 0.2474, 0, 0.2932], ["Hg", "2a", 0, 0.567, 0], ["Si", "2b", 0, 0.0476, 0.5], ["Se", "4c", 0.1254, 0.8135, 0.8263], ["S", "4c", 0.1044, 0.2489, 0.3724]], "relaxed_in": "r²SCAN", "starting_structure": "a calculated one from the Open Quantum Materials Database", "slab": {"atoms": 64, "thickness_A": 20.7, "surface_cell": {"a": 7.1, "b": 10.73, "gamma": 76.3}}}, "values": {"mean_surface_energy_J_per_m2": 0.28, "ionisation_energy_eV": [5.37, 5.44], "electron_affinity_eV": [4.72, 4.79], "ionisation_energy_hse06_eV": [5.78, 5.85], "electron_affinity_hse06_eV": [4.52, 4.59], "mean_tensile_surface_stress_averaged_over_directions_N_per_m": 0.1, "outer_atoms_move_out_from_slab_middle_A": [{"Hg": -1.09}, {"Hg": -1.09}]}, "ground_state": {"method": "r²SCAN", "program": "dft", "energy_above_hull_meV_per_atom": 37, "magnetic_order": "none"}, "notes_on_the_results": {"notes": ["Relaxing moves Hg atoms by up to 1.2 Å, so the values are of a face that has rearranged, and may no longer end as it was cut.", "Another cut of this face, which the learned potential puts about as low or lower, wasn't calculated to the end or failed a check."]}, "run_times": {"this_property": ["The learned potential PET-OMat, first guess at the structure, which DFT may not use (8 atoms): 11 s on 4 vCPUs (AMD EPYC).", "The learned potential PET-OMat, screening and relaxations of candidate slabs, 3 runs (at most 128 atoms): from 73 s (1 face) to 8.0 min (15 faces) on 16 vCPUs (AMD EPYC), summing to 12 min.", "r²SCAN relaxation in a fixed cell, 9 runs (cell with vacuum): from 30 s (24 atoms, 16 k-points, 6 steps) to 3.3 min (64 atoms, 12 k-points, 8 steps) on 16 vCPUs (AMD EPYC), summing to 15 min.", "r²SCAN single point, 22 runs: from 16 s (16 atoms, 105 k-points) to 3.7 min (64 atoms, 48 k-points, cell with vacuum) on 16 vCPUs (AMD EPYC), summing to 27 min.", "r²SCAN single point, 5 runs: from 27 s (8 atoms, 150 k-points) to 61 s (16 atoms, 84 k-points) on 4 vCPUs (AMD EPYC), summing to 3.5 min.", "r²SCAN single point with band energies, 4 runs (cell with vacuum): from 60 s (32 atoms, 25 k-points, bands at 28 k-points) to 2.9 min (64 atoms, 12 k-points, bands at 17 k-points) on 16 vCPUs (AMD EPYC), summing to 7.3 min.", "r²SCAN single point with band energies, 2 runs (8 atoms, bands at 1 k-point): 10 s (75 k-points) and 15 s (5×5×5 k-mesh) on 4 vCPUs (AMD EPYC).", "HSE06 single point with band energies (8 atoms, 75 k-points, bands at 3 k-points): 32 s on 16 vCPUs (AMD EPYC).", "HSE06 single point, 4 runs (cell with vacuum): from 56 s (24 atoms, 9 k-points) to 4.1 min (48 atoms, 6 k-points) on 16 vCPUs (AMD EPYC), summing to 9.9 min.", "Together these used 19 vCPU-hours.", "These runs were for 6 cuts of its faces together."]}}